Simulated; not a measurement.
{"formula": "Cu2MnIn", "space_group": "Fm-3m", "property": "relaxed structure and ground state", "method": {"name": "LAK", "program": "VASP 6.6.1", "in_general": "The crystal is relaxed with density functional theory in VASP, a plane-wave PAW code, using LAK, a meta-GGA functional, with spin. DFT starts from a learned potential's guess (PET-MAD or PET-OMat) where that lies near the starting structure, and from the starting structure too where the guess goes far. A few collinear magnetic orders are tried wherever a moment survives, and the relaxation keeps the starting symmetry unless such an order lowers it. All this is at 0 K, for perfectly ordered crystals, without zero-point energy, spin–orbit coupling, a Hubbard U or long-range dispersion forces. VASP gives the energies, forces and stresses, and our own optimiser moves the atoms and the cell, with the stress corrected for the finite cutoff."}, "structure": {"cell": {"a": 6.309}, "sites": [["Cu", "8c", 0.25, 0.25, 0.25], ["Mn", "4a", 0, 0, 0], ["In", "4b", 0.5, 0.5, 0.5]], "relaxed_in": "LAK", "starting_structure": "a measured one from the Crystallography Open Database", "before_relaxation": {"space_group": "Fm-3m", "cell": {"a": 6.187}, "sites": [["Cu", "8c", 0.25, 0.25, 0.25], ["Mn", "4a", 0, 0, 0], ["In", "4b", 0.5, 0.5, 0.5]]}}, "values": {"volume_Å3_per_atom": 15.69, "density_g_per_cm3": 7.85, "formation_energy_eV_per_atom": -0.048, "band_gap_eV": 0.0, "magnetic_order": "ferromagnetic", "net_spin_moment_μB_per_formula_unit": 4.1, "largest_atomic_spin_moment_μB": 4.13}, "measured": ["Measured at an unlisted temperature: a = 6.187 Å (Physica Status Solidi, Sectio A: Applied Research 3, 959, 1970; COD 1524976). The relaxed volume is 6.0% larger."], "notes_on_the_results": {"notes": ["Relaxed Cu₂MnIn: space group Fm-3m, 4 atoms in the primitive cell, 15.69 Å³ per atom, 7.85 g/cm³", "Neighbours: Cu has 4 Mn at 2.73 Å, 4 In at 2.73 Å and 6 Cu at 3.15 Å. Mn has 8 Cu at 2.73 Å and 6 In at 3.15 Å. In has 8 Cu at 2.73 Å and 6 Mn at 3.15 Å.", "Formation energy: −0.048 eV per atom, from fcc Cu (space group Fm-3m), antiferromagnetic δ-Mn (space group Im-3m, not its usual form) and tetragonal In (space group I4/mmm).", "Magnetism: ferromagnetic, with a net moment of 4.10 μB per formula unit (μ₀M = 0.762 T). The moments within atomic spheres, whose radii are about 0.4 of each atom's shortest bond and so grow with it, are Mn 4.13, In −0.04 μB.", "This is the lowest state found from five collinear starts. On the structure relaxed from parallel spins, rougher runs with fewer k-points give the states these energies in meV per Mn, by the share of Mn–Mn pairs that are opposed: parallel, 0; 2/3 at 4.45 Å and none at 6.30 Å, +2.6; 1/3 at 4.45 Å and 1/3 at 6.30 Å, +46; 2/3 at 4.45 Å and 1/3 at 6.30 Å, +93. With each relaxed and with the full k-points, the best other state lies 29 meV per Mn higher. The list leaves out further states, from +102 up.", "Band gap (LAK): none, so it is a metal. The density of states at the Fermi level, averaged over about 0.1 eV, is 0.33 per eV per atom. Its spin polarisation is 21%, in favour of the minority spin."]}, "run_times": {"this_calculation": ["VASP, LAK single point, 6 runs (spin-polarised, light settings): from 49 s (4 atoms, 5×5×5 k-mesh) to 6.5 min (8 atoms, 256 k-points) on 4 vCPUs (Intel Xeon), summing to 16 min.", "VASP, LAK single point, 5 runs (spin-polarised): from 6.9 min (16 atoms, 128 k-points, light settings) to 22 min (8 atoms, 360 k-points) on 16 vCPUs, summing to 59 min.", "The learned potential PET-OMat, finite-difference Hessian to precondition DFT's relaxation, 5 runs: from 5 s (4 atoms) to 32 s (8 atoms) on 4 vCPUs (AMD EPYC), summing to 58 s.", "VASP, LAK relaxation (4 atoms, 7×7×7 k-mesh, spin-polarised, 4 steps): 5.2 min on 4 vCPUs (Intel Xeon).", "VASP, LAK relaxation, 5 runs (spin-polarised): from 6.5 min (4 atoms, 12×12×12 k-mesh, 3 steps) to 68 min (8 atoms, 150 k-points, 7 steps) on 16 vCPUs, summing to 2.9 h.", "VASP, LAK single point with band energies (4 atoms, 12×12×12 k-mesh, bands at 72 k-points, spin-polarised): 2.1 min on 16 vCPUs (AMD EPYC).", "Together these used 65 vCPU-hours."]}}